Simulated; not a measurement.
{"formula": "Rb2PoCl6", "space_group": "Fm-3m", "property": "refractive index and optical absorption", "method": {"name": "r²SCAN with spin–orbit coupling, by independent particles, with the shift that would give HSE06's gap without the coupling, and without excitons, local fields or phonons", "program": "dft", "known_error": "In our tests it missed 15 measured gaps of compounds of Tl, Pb or Bi by 0.4 eV on average, mostly too low, and eight refractive indices were 4% too high."}, "notes": ["Each transition is smeared by 0.1 eV, which limits how well an onset is placed.", "The remaining notes are on the crystal's structure and ground state.", "Nearly all the compounds of Po from which the hull is built are copies of like elements' compounds, so a missing competing phase is likelier than usual.", "Without spin–orbit coupling, the gap in r²SCAN+rVV10 of a compound of Pb, Bi or Po can be far wider than the real one, as it is in PbTe and Bi₂Te₃.", "With spin–orbit coupling a gap in r²SCAN+rVV10 is usually too narrow, so it needn't be nearer the real one than the gap without."], "values": {"refractive_index_at_long_wavelengths": 1.97, "electronic_permittivity": 3.89, "refractive_index_at_589_nm": 2.09, "abbe_number": 8.7, "onset_of_direct_absorption_at_1_per_μm_eV": 3.32, "onset_above_band_gap_eV": 0.4, "onset_of_direct_absorption_at_10_per_μm_eV": 3.32, "direct_absorption_at_589_nm_per_μm": 0, "efficiency_of_an_ideal_solar_cell_0.5_μm_thick_by_direct_absorption_percent": 1.8}, "structure": {"cell": {"a": 10.251}, "sites": [["Rb", "8c", 0.25, 0.25, 0.25], ["Po", "4a", 0, 0, 0], ["Cl", "24e", 0.2534, 0, 0]], "relaxed_in": "r²SCAN+rVV10", "starting_structure": "a guess, made by putting other elements into another crystal's structure, with its cell estimated from like compounds, by learned potentials and a fit to DFT's volumes"}, "ground_state": {"method": "r²SCAN+rVV10", "program": "dft", "energy_above_hull_meV_per_atom": 0, "magnetic_order": "none"}, "notes_on_the_results": {"notes": ["Every transition is moved up by 0.51 eV, which without the coupling would make the least direct gap 4.21 eV, as in HSE06. The coupling narrows r²SCAN's least direct gap by 0.89 eV, to 2.81 eV, which the shift makes 3.32 eV. It narrows r²SCAN's band gap by 1.02 eV, and the same change turns the 3.94 eV in HSE06 into 2.92 eV.", "Up to 10 eV, the mean ε₂, smoothed by 0.1 eV, has peaks of 2.9 at 4.6 eV, 4.7 at 5.3 eV, 3.3 at 6.7 eV and 2.7 at 7.2 eV.", "Sunlight (AM1.5G) offers 2.3 mA/cm² above the band gap of 2.92 eV, of which a film 500 nm thick on a mirror, with no reflection at its front, absorbs 0.8 by direct transitions. With only the radiative loss of a perfect absorber with that gap, a film's efficiency would be 1.8%. With so indirect a gap a real film also absorbs with a phonon's help, as silicon does, and could be far more efficient.", "Without the coupling, by the same functional and shift, absorption would reach 1 per μm at 4.21 eV, which is 0.27 eV above its band gap of 3.94 eV; the index at 589 nm would be 2.00; the Abbe number would be 17.5; a film's efficiency would be 0.0%."]}, "run_times": {"this_property": ["r²SCAN single point, 2 runs (9 atoms): 7 s (4×4×4 k-mesh) and 9 s (5×5×5 k-mesh) on 4 vCPUs (Intel Xeon).", "r²SCAN single point with band energies, 2 runs (9 atoms, 4×4×4 k-mesh): 11 s (bands at 13 k-points) and 16 s (bands at 22 k-points) on 4 vCPUs (Intel Xeon).", "HSE06 single point with band energies (9 atoms, 3×3×3 k-mesh, bands at 3 k-points): 27 s on 16 vCPUs (Intel Xeon).", "r²SCAN+SOC single point with band energies (9 atoms, 4×4×4 k-mesh, with a search for the band edges over many further k-points): 70 s on 16 vCPUs (Intel Xeon).", "r²SCAN+SOC single point with independent-particle optics (9 atoms, 4×4×4 k-mesh, 24×24×24 k-mesh for the optics, 96 empty bands): 28 min on 16 vCPUs (Intel Xeon).", "r²SCAN single point with independent-particle optics (9 atoms, 4×4×4 k-mesh, 24×24×24 k-mesh for the optics, 48 empty bands): 95 s on 16 vCPUs (Intel Xeon).", "r²SCAN single point with independent-particle optics (9 atoms, 4×4×4 k-mesh, 48 empty bands, k·p interpolation between the k-points): 94 s on 4 vCPUs (Intel Xeon).", "Together these used 8.6 vCPU-hours."]}}